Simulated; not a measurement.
{"conductor": "TiSi2 (C54)", "space_group": "Fddd", "boundary": "(113) twin boundary", "disorientation_deg": 69, "guest": "F as an interstitial", "series": ["The resistance that guests add to the (113) twin boundary of TiSi2 (C54)", "The resistance that F adds to conductors' grain boundaries"], "method": "Landauer transmission at zero bias between two semi-infinite perfect crystals, from plane-wave PAW DFT in our DFT code, in r²SCAN, PBEsol and LAK (the meta-GGA of Lebeda, Aschebrock and Kümmel), all on one structure. The junction's potential comes from a slab of 257 atoms, with about 15 Å or more of each crystal, k-points that span 38 Å or more, a Gaussian smearing of 0.1 eV and no search for lower electronic states. Each crystal's potential comes from a bulk run of its own. The plane waves fade out smoothly around 570 eV in r²SCAN, 510 eV in PBEsol and 570 eV in LAK. The conductance per area, G, is averaged over the electrons' energies at 300 K, with the atoms at rest, and is summed over 421 inequivalent k-points in r²SCAN, which the program refined. With G₁ and G₂ the perfect crystals' ballistic conductances, the specific resistance is 1/G − (1/G₁ + 1/G₂)/2, a formula that takes the arriving electrons' directions to be randomised. 1 fΩ m² is 10⁻¹⁵ Ω m². Those sizes and methods are of the cell with 1.4 guests per nm². The clean boundary has the same cutoffs, in its own repeat.", "structure_found_by": "The clean boundary is flat, ordered and at 0 K. 7,218 trials on interatomic potentials, ranked by the learned potential PET-MAD, proposed its forms, at the crystal's own composition. r²SCAN relaxed the best in a periodic bicrystal, whose boundaries are about 14 Å apart, and this is the lowest that ended soundly, or the simplest that ties with it. It was then set between two perfect crystals at r²SCAN's lattice, which were held at the offset of that bicrystal's grains, and r²SCAN relaxed the 20 Å between them again, in a slab with about 7 Å or more of each. At 1.4 guests per nm², a learned potential proposed the guest's sites, r²SCAN relaxed 6 of them, and the lowest sound one was taken. Every cell was relaxed as a bicrystal with guests at one of its two boundaries, whose grains could part and slide, and then between perfect crystals as the clean one was. The guests are an ordered array, and not a random one. The dilute guest had no moment over 0.1 μB, so no cell has spin.", "tests": "On 15 ordered grain boundaries in 11 conductors, 25 Å of each crystal in the slab changed the resistance by at most 0.5%. Relaxing a region about 10 Å thicker around each of those boundaries changed its resistance by at most 2%. As a second code, SIESTA with TBtrans repeated 200 of our smaller ordered boundaries in PBEsol, on the same structures and by the same formula. Of those, 95 had a guest, and 183 were drawn at random. It gave no result on 2 more. Our DFT code's whole resistance differed from SIESTA's by a median 1.3%, and by at most 20%. In seven null tests, in which the guest was the host's own atom in a shaken supercell, the resistance came within 1.5% of the clean boundary's, and our margin for a real change is twice that. Without the refined run, what the guests add in the main method moved by a median 0.2% of the clean boundary's resistance, and by at most 3%, in 51 cells of 19 cases. A null test at copper's coherent twin was then 3.6% off, so without that run the margin is 7% at a boundary that reflects under a tenth.", "lab_check": "We found no usable measurement of what a known amount of an impurity adds to a boundary's resistance. On elemental metals' clean boundaries this method missed its lab check, as in earlier studies, since real polycrystals resisted up to several times as much.", "the_dilute_site": {"about": "In r²SCAN, PBEsol and RPBE, on r²SCAN's structures, scaled to each method's lattice, at a fixed length and at 0 K. A negative energy favours the boundary over the guest's lowest such site in the bulk. In 20 tests, twice the area moved such an energy by about 0.04 eV on average (3 to 6% of the mean size), and by 0.2 eV at most. The lab check above isn't of these energies.", "sort": "an added atom", "distance_from_the_boundary's_plane_A": 0.34, "segregation_energy_eV": {"r²SCAN": -2.58, "PBEsol": -2.32, "RPBE": -2.38}}, "by_coverage": [{"guests_per_nm2": 1.4, "guests'_spacing_along_their_rows_and_between_those_A": [8.3, 8.6], "doubts": ["Some of these results are doubtful; see the notes after them."], "results": {"r²SCAN": {"specific_resistance_fOhm_m2": 1.8, "conductance_per_fOhm_m2": 0.2883, "perfect_crystal's_ballistic_conductance_per_fOhm_m2": 0.601, "percent_of_channels_reflected": 52.0, "program's_estimate_of_the_k_sum's_error_in_the_conductance_percent": 0.7}, "PBEsol": {"specific_resistance_fOhm_m2": 1.79, "conductance_per_fOhm_m2": 0.2894, "perfect_crystal's_ballistic_conductance_per_fOhm_m2": 0.6, "percent_of_channels_reflected": 51.8, "program's_estimate_of_the_k_sum's_error_in_the_conductance_percent": 0.8}, "LAK": {"specific_resistance_fOhm_m2": 1.8, "conductance_per_fOhm_m2": 0.2897, "perfect_crystal's_ballistic_conductance_per_fOhm_m2": 0.605, "percent_of_channels_reflected": 52.1, "program's_estimate_of_the_k_sum's_error_in_the_conductance_percent": 0.8}}, "clean_boundary's_specific_resistance_fOhm_m2": {"r²SCAN": 1.67, "PBEsol": 1.66, "LAK": 1.66}, "added_resistance_fOhm_m2": {"r²SCAN": 0.13, "PBEsol": 0.13, "LAK": 0.14}, "added_as_percent_of_the_clean": {"r²SCAN": 8, "PBEsol": 8, "LAK": 8}, "agreement": "All 3 methods with a value have it raise the resistance, by 8%.", "in_r²SCAN": {"guest's_neighbours_within_1.25_times_its_shortest_bonds_A": {"Ti": [1.98, 2.16, 2.18]}, "widening_over_the_clean_boundary_A": 0.18, "grains'_slide_from_the_start_A": 0.11, "largest_change_in_a_distance_under_3.5_A_from_the_start_A": 0.08, "guest's_Bader_charge_e": -0.83}, "notes_on_the_results": {"doubts": ["In r²SCAN and PBEsol and LAK this cell or the clean one lacks the second, refined self-consistent run, so their difference is less sure."]}}], "the_boundary": {"about": "In r²SCAN, for the clean boundary in the periodic bicrystal. A bond joins unlike atoms within 3.47 Å. An atom is disturbed if its neighbours lie, as a root mean square, over a tenth of the shortest bond from their places in either grain.", "lattice_constants_A": [4.779, 8.228, 8.521], "energy_J_m2": 1.369, "excess_volume_A3_per_A2": 0.21, "repeat's_area_A2": 35.8, "the_boundary's_plane_is": "no mirror or glide plane", "disturbed_atoms_per_nm2": 33.5, "net_bonds_missing_per_nm2": 5.6, "shortest_distances_A": {"bicrystal": {"Si–Si": 2.27, "Si–Ti": 2.44, "Ti–Ti": 3.12}, "bulk": {"Si–Si": 2.52, "Si–Ti": 2.55, "Ti–Ti": 3.19}}}, "structure_at_1.4_guests_per_nm2": {"guest's_place_among_the_atoms_between_counted_from_0": 52, "repeat_in_the_plane_A": [[9.5151, 0.0, 0.0], [3.6002, 7.5218, 0.0]], "lower_crystal": {"fills_the_heights_below_A": 4.006, "vectors_A": [[-4.7576, 0.0, 0.0], [1.1574, -7.5218, 0.0], [-2.3574, 3.4055, 2.3408]], "atoms_A": [["Ti", -3.55, 2.737, 13.662], ["Ti", -2.371, 2.241, 10.736], ["Si", -0.036, 1.192, 7.429], ["Si", -2.349, 2.298, 8.19], ["Si", 0.03, 1.092, 9.946], ["Si", -4.773, 3.39, 11.526]]}, "atoms_between_A": [["Ti", 3.567, 4.158, 4.295], ["Ti", 8.323, 4.16, 4.298], ["Si", 5.901, 0.694, 4.501], ["Si", 1.144, 0.695, 4.501], ["Si", 5.922, 5.307, 5.085], ["Si", 10.679, 5.309, 5.087], ["Si", 8.339, 1.801, 5.253], ["Si", 3.585, 1.8, 5.258], ["Si", 3.609, 6.415, 5.843], ["Si", 8.367, 6.417, 5.849], ["Ti", 5.945, 2.953, 6.054], ["Ti", 10.703, 2.954, 6.049], ["Ti", 7.124, 0.039, 6.639], ["Ti", 2.366, 0.038, 6.639], ["Si", 3.541, 4.102, 6.843], ["Si", 8.308, 4.104, 6.848], ["Si", 9.482, 1.191, 7.407], ["Si", 4.723, 1.187, 7.423], ["Si", 5.985, 5.203, 7.603], ["Si", 10.751, 5.199, 7.609], ["Si", 2.407, 2.306, 8.179], ["Si", 7.171, 2.3, 8.183], ["Ti", 3.584, 6.362, 8.38], ["Ti", 8.347, 6.36, 8.394], ["Ti", 4.762, 3.444, 8.985], ["Ti", 9.525, 3.451, 9.002], ["Si", 2.354, -0.007, 9.187], ["Si", 7.093, -0.011, 9.186], ["Si", 7.129, 4.6, 9.781], ["Si", 2.351, 4.613, 9.8], ["Si", 9.525, 1.084, 9.894], ["Si", 4.798, 1.072, 9.952], ["Si", 4.811, 5.715, 10.483], ["Si", 9.571, 5.707, 10.528], ["Ti", 2.391, 2.258, 10.715], ["Ti", 7.142, 2.25, 10.727], ["Ti", 11.938, 6.824, 11.341], ["Ti", 7.141, 6.858, 11.371], ["Si", 4.775, 3.464, 11.546], ["Si", 9.503, 3.429, 11.608], ["Si", 1.156, 0.469, 12.014], ["Si", 5.956, 0.451, 12.129], ["Si", 7.2, 4.452, 12.287], ["Si", 2.514, 4.404, 12.454], ["Si", 8.47, 1.513, 12.683], ["Si", 3.756, 1.601, 12.683], ["Ti", 4.769, 5.597, 12.98], ["Ti", 9.503, 5.609, 13.075], ["Si", 11.911, 6.638, 13.808], ["Ti", 1.236, 2.606, 13.827], ["Ti", 6.023, 2.692, 13.836], ["Si", 6.159, 7.428, 14.007], ["F", 8.426, 6.007, 14.687], ["Si", 8.392, 1.688, 14.957], ["Si", 3.932, 1.608, 15.012], ["Si", 10.905, 4.835, 15.124], ["Si", 5.934, 4.988, 15.131], ["Si", 6.175, 0.712, 15.578], ["Si", 1.03, 0.608, 15.636], ["Ti", 8.431, 4.119, 15.778], ["Ti", 3.69, 3.971, 15.802], ["Ti", 12.014, 6.878, 16.326], ["Ti", 7.386, 6.869, 16.368], ["Si", 1.385, 2.795, 16.58], ["Si", 6.094, 2.893, 16.579], ["Si", 4.884, 5.758, 17.178], ["Si", 9.761, 5.71, 17.267], ["Si", 8.385, 1.734, 17.429], ["Si", 3.626, 1.725, 17.437], ["Si", 2.495, 4.618, 17.957], ["Si", 7.278, 4.634, 17.966], ["Ti", 6.044, 0.609, 18.121], ["Ti", 1.287, 0.604, 18.14], ["Ti", 9.656, 3.492, 18.738], ["Ti", 4.886, 3.508, 18.745], ["Si", 12.06, 6.951, 18.92], ["Si", 7.3, 6.949, 18.937], ["Si", 7.261, 2.348, 19.554], ["Si", 2.509, 2.348, 19.567], ["Si", 4.848, 5.853, 19.713], ["Si", 9.601, 5.842, 19.736], ["Si", 4.828, 1.239, 20.285], ["Si", 9.585, 1.243, 20.291], ["Ti", 2.497, 4.713, 20.497], ["Ti", 7.25, 4.71, 20.497], ["Ti", 7.234, 0.091, 21.074], ["Ti", 2.477, 0.092, 21.077], ["Si", 9.657, 3.55, 21.288], ["Si", 4.897, 3.548, 21.289], ["Si", 8.47, 6.463, 21.882], ["Si", 3.719, 6.465, 21.873], ["Si", 2.45, 2.443, 22.061], ["Si", 7.208, 2.444, 22.059], ["Si", 10.789, 5.353, 22.632], ["Si", 6.024, 5.354, 22.63], ["Ti", 4.853, 1.297, 22.83], ["Ti", 9.611, 1.298, 22.83], ["Ti", 3.673, 4.209, 23.419], ["Ti", 8.431, 4.208, 23.42], ["Si", 7.252, 0.15, 23.624], ["Si", 2.496, 0.15, 23.627], ["Si", 10.827, 3.058, 24.218], ["Si", 6.069, 3.058, 24.215], ["Si", 8.408, 6.565, 24.389], ["Si", 3.65, 6.566, 24.387]], "upper_crystal": {"fills_the_heights_above_A": 24.679, "vectors_A": [[4.7576, 0.0, 0.0], [-1.1574, 7.5218, 0.0], [2.3574, -3.4055, 2.3408]], "atoms_A": [["Ti", 3.673, 4.207, 23.421], ["Ti", 2.494, 4.703, 20.495], ["Si", 0.159, 5.752, 17.188], ["Si", 2.472, 4.645, 17.949], ["Si", 0.093, 5.852, 19.705], ["Si", 4.896, 3.553, 21.285]]}}, "run_times": ["r²SCAN relaxation between two leads, in our DFT code (88 atoms): 13 s on one H200.", "r²SCAN relaxation of a bicrystal and its third vector, in our DFT code, 2 runs (144 to 145 atoms): 183 to 316 s each on 32 vCPUs (AMD EPYC 9755).", "r²SCAN relaxation between two leads, in our DFT code (177 atoms): 331 s on 32 vCPUs (AMD EPYC 9755).", "r²SCAN transmission in our DFT code, 2 runs (128 to 257 atoms): 2,450 to 5,777 s each on 32 vCPUs (AMD EPYC 9755, Intel Xeon).", "PBEsol transmission in our DFT code, 2 runs (128 to 257 atoms): 2,208 to 5,918 s each on 32 vCPUs (AMD EPYC 9755).", "LAK transmission in our DFT code, 2 runs (128 to 257 atoms): 3,132 to 4,360 s each on 32 vCPUs (Intel Xeon)."]}